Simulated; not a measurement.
{"formula": "LiGaTe2", "space_group": "I-42d", "property": "relaxed structure and ground state", "method": {"name": "PBE", "program": "dft", "in_general": "The crystal is relaxed with density functional theory in a plane-wave PAW code, using PBE, a GGA functional, with spin. DFT starts from a learned potential's guess (PET-MAD or PET-OMat) where that lies near the starting structure, and from the starting structure too where the guess goes far. A few collinear magnetic orders are tried wherever a moment survives, and the relaxation keeps the starting symmetry unless such an order lowers it. All this is at 0 K, for perfectly ordered crystals, without zero-point energy, spin–orbit coupling, a Hubbard U or long-range dispersion forces.", "caveats": ["Spin–orbit coupling, which is left out, may narrow this gap. In our tests on 257 tellurides, pooled over methods from PBE and r²SCAN to hybrids and G₀W₀, it took 0.2 eV off the gap in the median, and up to 0.6."]}, "structure": {"cell": {"a": 6.405, "c": 11.99}, "sites": [["Li", "4a", 0, 0, 0], ["Ga", "4b", 0, 0, 0.5], ["Te", "8d", 0.2644, 0.25, 0.125]], "relaxed_in": "PBE", "starting_structure": "a calculated one from the Materials Project", "before_relaxation": {"space_group": "I-42d", "cell": {"a": 6.357, "c": 11.859}, "sites": [["Li", "4a", 0, 0, 0], ["Ga", "4b", 0, 0, 0.5], ["Te", "8d", 0.2661, 0.25, 0.125]]}}, "values": {"volume_Å3_per_atom": 30.74, "density_g_per_cm3": 4.48, "formation_energy_eV_per_atom": -0.631, "band_gap_eV": 1.61, "least_direct_gap_eV": 1.61, "magnetic_order": "none"}, "notes_on_the_results": {"notes": ["Relaxed LiGaTe₂: space group I-42d, 8 atoms in the primitive cell, 30.74 Å³ per atom, 4.48 g/cm³", "Neighbours: Li has 4 Te at 2.77 Å [LiTe₄ tetrahedron, angles 107 to 115°]. Ga has 4 Te at 2.66 Å [GaTe₄ tetrahedron]. Te has 2 Ga at 2.66 Å and 2 Li at 2.77 Å.", "Formation energy: −0.631 eV per atom, from bcc Li (space group Im-3m), α-Ga (space group Cmce) and trigonal Te (space group P3_121).", "Magnetism: no moments survive from a start with parallel spins.", "Band gap (PBE): 1.61 eV, direct, at Γ. Spin–orbit coupling, which is left out, may narrow this gap. In our tests on 257 tellurides, pooled over methods from PBE and r²SCAN to hybrids and G₀W₀, it took 0.2 eV off the gap in the median, and up to 0.6."]}, "run_times": {"this_calculation": ["PBE single point, 2 runs (8 atoms): 6 s (36 k-points, spin-polarised) and 6 s (144 k-points) on 4 vCPUs (AMD EPYC).", "PBE relaxation (8 atoms, 36 k-points, 6 steps): 10 s on 4 vCPUs (AMD EPYC).", "PBE single point with band energies, 2 runs (8 atoms, 36 k-points): 4 s (bands at 3 k-points) and 9 s (bands at 39 k-points) on 4 vCPUs (AMD EPYC).", "Together these used 2.3 vCPU-minutes."]}}